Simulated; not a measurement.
{"material": "amorphous Al₂O₃", "defect": "Be in place of Al", "method": "These results are calculated by density functional theory, in the hybrid HSE06 unless a key names another functional. The film is modelled by 6 periodic cells, with no surface, which were chosen from 8 for a low energy and a wide gap. First the learned potential PET-MAD-S 1.6 quenched them from the melt at about 60 K/ps, with springs to keep hot anions from pairing. r²SCAN then aged each by keeping whichever of over 100 local disturbances lowered it, and r²SCAN+rVV10 relaxed it to zero stress. Plain r²SCAN then relaxed its atoms once more. Each site is a random Al atom of a cell. The film only relaxes about the defect, and isn't melted or annealed with it, so an impurity that was there during growth may be bonded otherwise. Our plane-wave PAW DFT code relaxed each charge at fixed volume and spin, first in r²SCAN (500 eV) from distorted starts and from the neighbouring charges' structures, and then in HSE06 (450 eV) from the best of those, at the k-point (¼, ¼, ¼), with Γ too for the band edges. Spin–orbit coupling and zero-point motion are left out. Charged cells have Kumagai and Oba's correction, and vertical levels that of Gake et al., both in our own code, with the film's dielectric constants from perturbation theory in r²SCAN, at Γ in one to three of its cells.", "known_error": "In our tests, mostly on vacancies, H and main-group guests in oxides and nitrides, a site's thermodynamic level in HSE06 moved by 0.05 eV in VASP at the same structures (root mean square), by 0.2 in a cell four times as large, and by 0.2 with 60% more starts, which moved a mean of six sites by 0.1. Most hardly moved, and a few by 1 eV or more. Those starts moved HSE06's vertical levels by 0.4 eV, and formation energies in both HSE06 and r²SCAN by 0.2, apart from two sites in Si₃N₄. Where we compared them, HSE06's gaps of such cells lay from about 1.5 eV under measured ones (SiO₂ and AlN) to about 1 over (Nb₂O₅), so whether a level near an edge is in a real film's gap isn't settled.", "check_against_measurements": "In HSE06, eleven vertical levels in amorphous oxides were 0.9 eV from measured absorption, photoemission and detrapping energies (root mean square), which misses our bar of 0.6, though an absorption also has the attraction that these leave out. The error in a change was 1.2 eV, against 2.1 for predicting none. HSE06's thermodynamic levels in two silicate glasses failed against redox potentials in melts: under 80% of pairs were in order, and changes were worse than predicting none. A melt compensates each charge and these cells don't, and the errors follow the defect's charge, by about 1 eV for each unit.", "definitions": "A level is the Fermi level at which two relaxed charges are equal in energy, whatever barrier lies between them. A vertical level keeps the atoms of its first charge, and has no attraction between electron and hole. Each method's edges are its own highest filled and lowest empty levels of the same cell with nothing added. They can be tail states, and they and the film's own traps can lie on the miscoordinated atoms that a fast quench leaves. U is the level at which a charge gains an electron less that at which it loses one. It is given only at sites where every carrier is on or beside the defect, and the spin on the Be changes in both steps with no bond between anions made or broken, so its mean needn't be the difference of the mean levels. A carrier counts as spread if under about half of it lies in a sphere of 15 atoms' volume. So small a cell can't hold a shallow, hydrogen-like state. A state with no unpaired electron is spin-restricted. Each method has its own state of each charge, which is the lowest that it found, except that one with a spread carrier has to be 0.7 eV lower to count, and one with a carrier trapped elsewhere 0.5 eV. Charges that weren't tried can be lower, as the film itself can trap further carriers. A bond is any contact within 0.45 Å of the covalent radii's sum that no third atom bridges at over 80°. Formation energies have the Fermi level at the method's own valence edge, and exchange atoms with hcp Be and fcc Al. They leave out what the glass itself gained, where undoing the defect shows a gain. If the Be held all the change, its formal valence would be the charge plus 3.", "charges_tried": ["0", "−1"], "sites": 6, "levels": [{"charges": "0/−1", "above_valence_edge_in_hse06_ev": {"mean": 0.94, "standard_deviation": 0.16, "sites": 6}, "below_conduction_edge_in_hse06_ev": {"mean": 4.52, "standard_deviation": 0.16, "sites": 6}, "above_valence_edge_by_site_in_hse06_ev": [0.89, 0.97, 1.14, 1.09, 0.79, 0.76], "above_valence_edge_where_all_carriers_are_on_or_beside_the_defect_in_hse06_ev": {"mean": 0.81, "standard_deviation": 0.07, "sites": 3}, "above_valence_edge_in_r2scan_ev": {"mean": 0.26, "standard_deviation": 0.1, "sites": 6}, "notes_on_hse06": ["At 3 of the 6 sites the spin changes on the atoms beside the Be, and hardly on the Be itself.", "At 3 of the 6 sites a carrier lies mainly on the film's atoms beyond the defect's first neighbours at charge 0, in a trap that the film has anyway or that the defect made."]}], "vertical_levels": [{"from_charge": "0", "to_charge": "−1", "above_valence_edge_in_hse06_ev": {"mean": 2.49, "standard_deviation": 0.05, "sites": 3}, "below_conduction_edge_in_hse06_ev": {"mean": 2.93, "standard_deviation": 0.26, "sites": 3}, "above_valence_edge_by_site_in_hse06_ev": [2.44, null, null, null, 2.53, 2.51], "notes_on_hse06": ["At 3 of the 6 sites there is no value, as a carrier lay away from the defect, the orbital nearest the gap wasn't the defect's, the changed state wasn't found on it, or a calculation failed. The mean leaves such sites out."]}], "states_in_hse06": [{"charge": "0", "sites_by_where_its_carriers_lie": {"on or beside the defect": 3, "some trapped elsewhere in the film": 3}, "sites_where_it_is_the_lowest_of_the_charges_tried_somewhere_in_the_gap": 6, "sites_by_unpaired_electrons": {"1": 6}, "sites_by_element_with_most_spin": {"O": 6}, "the_guests_spin_and_bonds_are_of": "the 3 of these sites with no carrier elsewhere", "spin_on_the_added_Be_where_the_state_has_unpaired_electrons": {"mean": 0.0, "standard_deviation": 0.0, "sites": 3}, "bonds_of_the_added_Be": {"O": {"mean_number": 4.0, "mean_length_angstrom": 1.66}}, "formation_energy_in_r2scan_ev": {"mean": 3.23, "standard_deviation": 0.41, "sites": 6}}, {"charge": "−1", "sites_where_it_is_the_lowest_of_the_charges_tried_somewhere_in_the_gap": 6, "sites_by_unpaired_electrons": {"0": 6}, "bonds_of_the_added_Be": {"O": {"mean_number": 4.0, "mean_length_angstrom": 1.67}}, "formation_energy_in_r2scan_ev": {"mean": 3.5, "standard_deviation": 0.38, "sites": 6}}], "film": {"cells": 6, "atoms_in_a_cell": {"Al": 44, "O": 66}, "atoms_of_all_its_cells_by_number_of_bonds_in_r2scan": {"Al": {"4": 123, "5": 122, "6": 19}, "O": {"2": 13, "3": 342, "4": 41}}, "density_in_r2scan_rvv10_g_per_cm3": 3.18, "static_dielectric_constant_in_r2scan": 7.95, "electronic_dielectric_constant_in_r2scan": 2.79, "gap_in_hse06_ev": 5.46, "gap_in_r2scan_ev": 4.36, "cells_found_to_trap_one_hole_stably_with_nothing_added_in_hse06": "6 of 6", "level_of_that_hole_above_valence_edge_in_hse06_ev": {"mean": 0.62, "standard_deviation": 0.25, "sites": 6}, "cells_found_to_trap_one_electron_stably_with_nothing_added_in_hse06": "0 of 6"}, "run_times": ["a batch of r²SCAN relaxations in our DFT code, 49 runs (110 atoms): 11 to 546 s each on 16 vCPUs (AMD EPYC, Intel Xeon).", "a batch of r²SCAN single points in our DFT code, 6 runs (110 atoms): 9 to 12 s each on 16 vCPUs (AMD EPYC).", "a batch of HSE06 relaxations in our DFT code, 26 runs (110 atoms): 45 to 1,146 s each on 16 vCPUs (AMD EPYC).", "a batch of HSE06 single points in our DFT code, 9 runs (110 atoms): 19 to 63 s each on 16 vCPUs (AMD EPYC)."]}